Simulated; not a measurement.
{"material": "amorphous SiO₂/largely crystalline HfO₂ with an oxide layer of 50% Hg and 50% Yb", "family": "dipole layers between amorphous silica and largely crystalline hafnia", "design": {"dopant": "Yb", "codopant": "Hg", "share": 50}, "added_cations_1e14_per_cm2": {"Hg": 3.63, "Yb": 3.63}, "method": "Learned potentials made this structure. NEP89 quenched the two films, and PET-MAD relaxed them, and then, with every mass set to 25 u, melted the middle of the stack at 5000 K, held it at 3200 K for 4.5 ps, cooled it to 1400 K in 9 ps and then to 100 K, and relaxed it. r²SCAN in VASP at 420 eV (PAW, Γ point, dipole correction) then relaxed it for up to 12 steps, towards 0.12 eV/Å. Atoms tagged 0 stayed where the potentials put them, and those tagged 2 moved as one body. A threshold shift is the vacuum step of a blank, which is the same stack with a layer of HfO₂, less this stack's. The learned potential is poor for open 4f shells, so it melted Lu in place of Yb, and only the DFT relaxation tells the two apart. There Yb is trivalent, with its 4f electrons held in the core, so their levels are left out of the gap. Our DFT code has no PAW file of Eu, Gd or Yb with 4f in the core, so VASP calculated these cells. The undoped ones are our DFT code's.", "check_against_measurements": "This method missed its check: for six elements, differences between mean shifts were 0.32 V off, where 0.25 was allowed and predicting no change gives 0.44. That supports a large change's direction, and not its size. The other quantities are unchecked. No measured shift was compared for Hg. No measured shift was compared for Yb.", "limits": "There is no silicon channel, gate metal or fixed charge, and the layer was put at the interface by hand. The potentials have no explicit long-range electrostatics. PET-MAD's energies favour large dipoles more than r²SCAN's do, so it probably exaggerates differences between layers. The slab's free faces can set its gap. The melt's height is fixed by an assumed volume for each oxide, which the added thickness mostly repeats.", "note": "This is one small glass. Its step scatters from glass to glass by 0.6 to 1.2 V, depending on the layer, so only the mean of many is a prediction. A state's shares are of its weight inside VASP's PAW spheres, and another division would give other shares.", "zero_of_the_shifts": "The blank only adds HfO₂ to HfO₂, which should shift nothing, yet its vacuum step lies 0.26 ± 0.05 V from that of the stack with no layer, for an unknown cause. So the zero of these shifts is unsure by about that much, and those from the blank were mostly more negative than the measured ones.", "left_out_of_the_mean_because": "the gap was under 0.2 eV", "r2SCAN": {"vacuum_step_hafnia_less_silica_eV": -1.557, "slab_gap_eV": -0.011, "highest_filled_state_shares": {"Si": 0.0, "O": 0.67, "Hf": 0.02, "Hg": 0.3, "Yb": 0.01}, "lowest_empty_state_shares": {"Si": 0.0, "O": 0.89, "Hf": 0.04, "Hg": 0.06, "Yb": 0.01}, "threshold_shift_V": -0.465, "largest_force_left_eV_per_angstrom": 0.513, "dopants": {"Hg": {"effective_coordination_number": 3.27, "oxygen_bond_angstrom": 2.388, "share_of_its_oxygens_on_Si": 0.77, "share_of_its_oxygens_on_Hf": 0.23}, "Yb": {"effective_coordination_number": 5.96, "oxygen_bond_angstrom": 2.279, "share_of_its_oxygens_on_Si": 0.45, "share_of_its_oxygens_on_Hf": 0.55}}, "Si_O_Si_bridges": 42, "oxygens_on_one_Si": 12, "O_O_bonds": 0}, "structure_from_the_learned_potentials": {"cell_angstrom": [10.5, 10.5, 29.0], "elements": "Si O Si O Si O Si Si O O O Si O Si O O O Si O O O O Si O Si O O O O Si O O O O O O Si Si Si Si Si O O O O O Si O O O O O O O O O Si O O O Si Si O O O Si O Si O O Si Si O O Hf Hf O O Hf O Hf O O O O Hf Hf O Hf O Hf O O Hf O O O O O Hf O Hf O O O O Hf O O O O Hf O O Hf O O Hf Hf O O Hf O Hf Hf O Hf O O O Hf O O O Hf O O O O O O Hf Hf O Hg Hg Yb O Hg O O O O Yb Yb Hg O O O Yb O O", "tags": "010100001111110111111101100110010010111010000111100000100001010011010010121221122121122112221112211121211111221211112211122212121221221222121222111111111111111111", "positions_angstrom": [[3.743, 9.258, 7.234], [4.168, 3.163, 11.099], [0.996, 9.025, 6.392], [4.441, 2.175, 13.47], [5.669, 6.847, 7.4], [3.729, 0.395, 7.447], [1.188, 6.043, 6.073], [9.689, 3.949, 5.842], [10.241, 10.189, 12.981], [9.858, 6.334, 13.083], [8.462, 4.456, 12.103], [8.708, 1.338, 9.304], [1.623, 7.089, 9.964], [1.766, 5.463, 10.385], [6.398, 7.084, 8.825], [10.288, 7.611, 17.184], [2.469, 0.462, 14.412], [6.03, 5.323, 14.263], [0.333, 4.786, 9.911], [8.81, 0.292, 10.563], [5.284, 4.608, 13.006], [2.501, 1.85, 9.546], [3.985, 4.706, 6.194], [5.981, 10.177, 15.409], [2.898, 1.628, 13.332], [5.349, 4.508, 5.268], [6.988, 3.467, 7.102], [8.68, 2.791, 10.022], [2.887, 0.818, 11.924], [10.188, 5.199, 8.507], [9.614, 4.097, 7.469], [0.486, 1.433, 11.061], [8.946, 6.193, 8.792], [3.477, 3.138, 6.433], [1.966, 5.329, 11.946], [4.702, 2.614, 8.514], [5.144, 3.144, 12.358], [8.412, 6.035, 12.496], [3.562, 3.102, 9.629], [4.295, 1.884, 7.13], [7.68, 3.62, 10.977], [2.595, 9.152, 6.085], [4.532, 5.652, 7.445], [8.241, 4.316, 5.136], [0.747, 9.041, 8.003], [2.853, 4.567, 9.476], [8.788, 7.028, 16.795], [7.93, 6.877, 11.139], [8.07, 8.27, 16.039], [8.18, 1.117, 6.098], [0.695, 7.567, 5.726], [9.844, 1.242, 8.107], [0.072, 10.287, 5.904], [0.232, 5.026, 5.255], [1.653, 9.757, 10.303], [2.716, 5.594, 5.669], [6.854, 4.629, 5.951], [5.634, 1.477, 6.318], [7.288, 1.22, 8.509], [6.576, 2.69, 11.731], [9.772, 1.103, 6.456], [9.718, 0.801, 11.869], [5.046, 8.304, 6.897], [3.22, 8.6, 8.627], [6.99, 4.746, 9.985], [7.557, 6.25, 9.669], [6.85, 6.189, 6.46], [1.737, 8.541, 9.247], [0.929, 5.877, 7.684], [10.278, 2.436, 5.658], [1.9, 0.824, 10.654], [7.044, 1.832, 7.013], [8.628, 1.317, 15.63], [3.104, 3.094, 21.851], [3.278, 10.065, 19.697], [1.855, 6.586, 23.437], [5.958, 4.84, 23.861], [7.084, 1.36, 20.099], [8.083, 9.924, 19.764], [0.708, 4.836, 23.864], [1.855, 3.088, 23.437], [4.249, 1.381, 20.179], [8.353, 3.087, 21.852], [5.389, 6.222, 18.405], [0.982, 1.493, 16.623], [9.767, 8.336, 22.333], [7.105, 3.088, 23.438], [7.097, 4.565, 20.012], [1.048, 3.579, 17.161], [0.711, 8.336, 23.858], [4.517, 8.34, 22.333], [5.632, 10.09, 22.048], [7.161, 2.762, 17.914], [3.301, 3.265, 19.606], [6.742, 10.284, 18.093], [0.71, 1.338, 23.86], [8.352, 6.591, 21.851], [9.641, 1.301, 20.192], [4.479, 2.976, 17.986], [6.802, 6.48, 19.748], [3.151, 4.841, 23.81], [10.192, 6.614, 19.371], [0.381, 6.584, 22.048], [1.604, 2.504, 18.968], [4.134, 8.33, 20.158], [10.371, 3.616, 15.339], [8.367, 3.092, 19.663], [2.731, 4.786, 18.335], [0.383, 3.088, 22.047], [3.102, 10.087, 21.85], [0.274, 5.292, 17.755], [9.768, 4.836, 22.334], [9.673, 2.918, 17.997], [1.371, 6.96, 14.779], [5.787, 1.48, 18.588], [1.754, 2.748, 13.529], [8.402, 1.342, 23.809], [1.854, 10.086, 23.435], [7.769, 10.219, 16.391], [3.349, 7.132, 17.304], [6.865, 8.445, 20.141], [9.768, 1.339, 22.334], [5.96, 1.338, 23.863], [7.104, 6.589, 23.436], [0.205, 0.954, 18.448], [3.152, 8.338, 23.808], [3.464, 6.57, 19.354], [3.152, 1.34, 23.803], [9.75, 4.832, 20.23], [8.399, 4.839, 23.806], [4.517, 4.839, 22.334], [8.279, 6.765, 18.391], [8.403, 8.339, 23.81], [8.352, 10.09, 21.852], [1.543, 6.595, 16.756], [5.631, 3.089, 22.049], [3.102, 6.589, 21.851], [5.96, 8.341, 23.86], [9.204, 1.915, 12.869], [0.379, 10.087, 22.048], [4.187, 0.095, 17.992], [4.52, 1.338, 22.332], [7.106, 10.088, 23.439], [5.631, 6.59, 22.046], [0.463, 8.403, 13.647], [3.379, 0.298, 16.182], [8.292, 3.523, 16.214], [1.577, 7.106, 19.247], [5.418, 8.287, 15.219], [2.259, 4.772, 15.858], [9.207, 10.199, 17.991], [6.26, 4.231, 15.445], [9.607, 8.395, 20.231], [1.043, 4.937, 13.805], [4.47, 4.986, 16.836], [5.843, 9.498, 11.891], [1.505, 10.086, 19.038], [4.246, 4.915, 20.326], [7.22, 6.215, 13.611], [0.046, 1.601, 14.572], [4.961, 6.327, 15.018], [8.578, 5.642, 16.073]]}, "structure_after_r2SCAN": {"cell_angstrom": [10.5, 10.5, 29.0], "elements": "Si O Si O Si O Si Si O O O Si O Si O O O Si O O O O Si O Si O O O O Si O O O O O O Si Si Si Si Si O O O O O Si O O O O O O O O O Si O O O Si Si O O O Si O Si O O Si Si O O Hf Hf O O Hf O Hf O O O O Hf Hf O Hf O Hf O O Hf O O O O O Hf O Hf O O O O Hf O O O O Hf O O Hf O O Hf Hf O O Hf O Hf Hf O Hf O O O Hf O O O Hf O O O O O O Hf Hf O Hg Hg Yb O Hg O O O O Yb Yb Hg O O O Yb O O", "tags": "010100001111110111111101100110010010111010000111100000100001010011010010121221122121122112221112211121211111221211112211122212121221221222121222111111111111111111", "positions_angstrom": [[3.743, 9.258, 7.234], [4.151, 3.178, 11.101], [0.996, 9.025, 6.392], [4.547, 2.066, 13.406], [5.669, 6.847, 7.4], [3.729, 0.395, 7.447], [1.188, 6.043, 6.073], [9.689, 3.949, 5.842], [10.339, 10.116, 12.944], [9.928, 6.257, 13.106], [8.489, 4.432, 12.038], [8.711, 1.331, 9.294], [1.63, 7.082, 9.972], [1.772, 5.452, 10.364], [6.398, 7.084, 8.825], [10.507, 7.523, 17.314], [2.628, 0.386, 14.45], [6.133, 5.225, 14.285], [0.33, 4.779, 9.911], [8.815, 0.297, 10.578], [5.327, 4.54, 13.055], [2.515, 1.837, 9.549], [3.985, 4.706, 6.194], [6.198, 10.095, 15.466], [2.991, 1.542, 13.332], [5.349, 4.508, 5.268], [6.988, 3.467, 7.102], [8.709, 2.794, 9.988], [2.888, 0.757, 11.919], [10.188, 5.199, 8.507], [9.614, 4.097, 7.469], [0.499, 1.436, 11.059], [8.946, 6.193, 8.792], [3.477, 3.138, 6.433], [1.981, 5.264, 11.929], [4.702, 2.614, 8.514], [5.179, 3.112, 12.313], [8.48, 5.999, 12.481], [3.56, 3.1, 9.616], [4.295, 1.884, 7.13], [7.685, 3.629, 10.901], [2.595, 9.152, 6.085], [4.532, 5.652, 7.445], [8.241, 4.316, 5.136], [0.747, 9.041, 8.003], [2.847, 4.558, 9.44], [8.987, 6.966, 16.959], [7.96, 6.866, 11.153], [8.26, 8.18, 16.17], [8.18, 1.117, 6.098], [0.695, 7.567, 5.726], [9.844, 1.242, 8.107], [0.072, 10.287, 5.904], [0.232, 5.026, 5.255], [1.625, 9.75, 10.289], [2.716, 5.594, 5.669], [6.854, 4.629, 5.951], [5.634, 1.477, 6.318], [7.288, 1.22, 8.509], [6.595, 2.678, 11.651], [9.772, 1.103, 6.456], [9.768, 0.747, 11.871], [5.046, 8.304, 6.897], [3.22, 8.6, 8.627], [6.983, 4.762, 9.946], [7.564, 6.27, 9.662], [6.85, 6.189, 6.46], [1.734, 8.529, 9.239], [0.929, 5.877, 7.684], [10.278, 2.436, 5.658], [1.906, 0.805, 10.638], [7.044, 1.832, 7.013], [8.788, 1.22, 15.712], [3.417, 3.062, 21.923], [3.518, 10.018, 19.794], [2.168, 6.554, 23.51], [6.272, 4.809, 23.933], [7.335, 1.304, 20.18], [8.319, 9.888, 19.878], [1.022, 4.805, 23.936], [2.169, 3.056, 23.509], [4.507, 1.336, 20.26], [8.667, 3.056, 21.924], [5.647, 6.18, 18.585], [1.144, 1.387, 16.672], [10.08, 8.304, 22.405], [7.419, 3.057, 23.51], [7.37, 4.542, 20.18], [1.228, 3.491, 17.221], [1.024, 8.305, 23.93], [4.831, 8.308, 22.405], [5.946, 10.058, 22.12], [7.368, 2.758, 18.059], [3.517, 3.212, 19.704], [6.937, 10.23, 18.192], [1.024, 1.307, 23.932], [8.666, 6.56, 21.923], [9.9, 1.274, 20.269], [4.717, 2.95, 18.1], [7.056, 6.492, 19.941], [3.465, 4.81, 23.882], [10.447, 6.634, 19.486], [0.694, 6.553, 22.12], [1.856, 2.418, 18.987], [4.388, 8.29, 20.231], [10.535, 3.53, 15.407], [8.618, 3.026, 19.762], [2.945, 4.75, 18.474], [0.697, 3.057, 22.119], [3.415, 10.056, 21.922], [0.523, 5.227, 17.883], [10.081, 4.805, 22.406], [9.889, 2.827, 18.079], [1.497, 6.903, 14.865], [6.001, 1.426, 18.699], [1.863, 2.675, 13.583], [8.716, 1.31, 23.881], [2.168, 10.055, 23.507], [7.963, 10.123, 16.508], [3.603, 7.035, 17.396], [7.106, 8.424, 20.287], [10.082, 1.307, 22.406], [6.273, 1.307, 23.935], [7.417, 6.558, 23.508], [0.443, 0.872, 18.539], [3.466, 8.307, 23.88], [3.705, 6.519, 19.488], [3.465, 1.309, 23.875], [9.95, 4.801, 20.298], [8.713, 4.808, 23.878], [4.831, 4.808, 22.406], [8.514, 6.77, 18.565], [8.716, 8.307, 23.882], [8.665, 10.058, 21.924], [1.78, 6.522, 16.863], [5.945, 3.057, 22.121], [3.416, 6.557, 21.923], [6.274, 8.31, 23.932], [9.275, 1.829, 12.938], [0.692, 10.056, 22.12], [4.375, 0.076, 18.067], [4.833, 1.307, 22.404], [7.419, 10.057, 23.511], [5.945, 6.559, 22.118], [0.611, 8.351, 13.674], [3.513, 0.203, 16.255], [8.441, 3.407, 16.283], [1.826, 7.084, 19.292], [5.581, 8.195, 15.303], [2.445, 4.716, 15.975], [9.409, 10.138, 18.094], [6.431, 4.125, 15.454], [9.874, 8.375, 20.321], [1.163, 4.9, 13.836], [4.687, 4.949, 16.964], [6.169, 9.87, 12.358], [1.724, 10.041, 19.207], [4.496, 4.849, 20.413], [7.306, 6.138, 13.635], [0.202, 1.514, 14.624], [5.11, 6.225, 15.116], [8.734, 5.531, 16.316]]}, "run_times": ["melt and quench of 2 cells with the learned potential PET-MAD, 64 runs (162 atoms): 2,066 to 5,110 s each on 4 vCPUs (AMD EPYC, Intel Xeon).", "r²SCAN relaxation in VASP, 114 runs (162 atoms): 1,235 to 19,064 s each on 16 vCPUs (AMD EPYC, Intel Xeon).", "HSE06 single point in VASP, 3 runs (162 atoms): 1,603 to 1,974 s each on 16 vCPUs (AMD EPYC)."]}